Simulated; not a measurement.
{"series": "Exchange of Cp in FeCp2 with a co-reactant, in the gas", "what_changes": "the co-reactant", "about": "These values are gathered from the members' own records, and the series may have further members that aren't given here. A pair of members is compared in the methods that have both. The methods disagree on it if two put it in opposite orders, each by more than any stated margin, and it's otherwise too close to tell if one is within that margin. Signs are counted likewise. A percentage is null where the mean size is within the margin. Agreement between methods doesn't show that they're right.", "quantities": [{"quantity": "the reaction's enthalpy at 298 K, in kJ/mol", "methods_and_checks": ["Single points, in Gaussian bases, on PBE0-D3(BJ) structures, with shared vibrational and spin–orbit terms. CCSD(T) is in a triple-zeta basis, with MP2's correction to quadruple zeta. A member may never have been made. The check that follows covers only the members that are marked as within it. On 30 measured exchange enthalpies (nearly all the mean, per ligand, of replacing all of a centre's halides, methyls or hydrides with HF or water), ωB97M-V is off by a mean of 5 kJ/mol (11%), and passes the marks that were set beforehand."], "members": [{"member": "HF, which leaves F on the centre and gives H–Cp", "note": "ωB97M-V's reaction energy is 78 kJ/mol below CCSD(T)'s 156 (both electronic), so the main value is unsure. CCSD(T) is unsure for FeCp2, whose T1 diagnostic is 0.045. Its own record has more doubts.", "ωB97M-V": 69.2, "PBE0-D3(BJ)": 55.8, "r²SCAN-D4": 121.7, "ωB97M(2)": 279.8, "CCSD(T)": 147.5}, {"member": "NH3, which leaves NH2 on the centre and gives H–Cp", "note": "ωB97M-V's reaction energy is 72 kJ/mol below CCSD(T)'s 242 (both electronic), so the main value is unsure. CCSD(T) is unsure for FeCp2, whose T1 diagnostic is 0.045. Its own record has more doubts.", "ωB97M-V": 159.9, "PBE0-D3(BJ)": 144.2, "r²SCAN-D4": 213.0, "ωB97M(2)": 366.4, "CCSD(T)": 231.5}, {"member": "H2O, which leaves OH on the centre and gives H–Cp", "note": "ωB97M-V's reaction energy is 73 kJ/mol below CCSD(T)'s 203 (both electronic), so the main value is unsure. CCSD(T) is unsure for FeCp2, whose T1 diagnostic is 0.045. Its own record has more doubts.", "ωB97M-V": 118.8, "PBE0-D3(BJ)": 104.2, "r²SCAN-D4": 170.3, "ωB97M(2)": 325.5, "CCSD(T)": 191.7}], "agreement": {"margin": 4.0, "all methods": {"on_each_member's_sign": {"agree": 3, "disagree": 0}, "on_each_pair's_order": {"agree": 3, "disagree": 0}}, "PBE0-D3(BJ) against ωB97M-V": {"on_each_member's_sign": {"agree": 3, "disagree": 0}, "on_each_pair's_order": {"agree": 3, "disagree": 0}, "mean_difference": -14.6, "mean_absolute_difference_as_percent_of_the_mean_size": 12.6, "mean_absolute_difference_in_changes_between_members_as_percent_of_their_mean_size": 2.5}, "r²SCAN-D4 against ωB97M-V": {"on_each_member's_sign": {"agree": 3, "disagree": 0}, "on_each_pair's_order": {"agree": 3, "disagree": 0}, "mean_difference": 52.4, "mean_absolute_difference_as_percent_of_the_mean_size": 45.2, "mean_absolute_difference_in_changes_between_members_as_percent_of_their_mean_size": 1.8}, "ωB97M(2) against ωB97M-V": {"on_each_member's_sign": {"agree": 3, "disagree": 0}, "on_each_pair's_order": {"agree": 3, "disagree": 0}, "mean_difference": 208.0, "mean_absolute_difference_as_percent_of_the_mean_size": 179.3, "mean_absolute_difference_in_changes_between_members_as_percent_of_their_mean_size": 4.5}, "CCSD(T) against ωB97M-V": {"on_each_member's_sign": {"agree": 3, "disagree": 0}, "on_each_pair's_order": {"agree": 3, "disagree": 0}, "mean_difference": 74.3, "mean_absolute_difference_as_percent_of_the_mean_size": 64.0, "mean_absolute_difference_in_changes_between_members_as_percent_of_their_mean_size": 7.4}}}, {"quantity": "the saddle point's enthalpy over the separate reactants at 298 K, in kJ/mol", "methods_and_checks": ["Single points, in Gaussian bases, on PBE0-D3(BJ) structures, with shared vibrational and spin–orbit terms. CCSD(T) is in a triple-zeta basis, with MP2's correction to quadruple zeta. A member may never have been made. The check that follows covers only the members that are marked as within it. A check on 9 measured activation energies (of β-hydride elimination from alkyls of B, Al and Ga, and of the decay of SiH4, Si2H6 and GeH4) missed its marks, as only 5 gave a saddle in PBE0. With ωB97M-V added for such saddles, 9 of the same cases give one, and ωB97M-V is off by a mean of 10 kJ/mol (6.3%), and most on Si2H6, whose saddle lies under its products. Its changes between like molecules are 83% off, and too few are clear for a verdict. Any complex of the two reactants isn't calculated here. Where a Lewis acid meets a base such as NH3 or H2O, the barrier from their complex can be higher by 100 kJ/mol or more."], "members": [{"member": "HF, which leaves F on the centre and gives H–Cp", "note": "The saddle is a singlet, and leads to products of that spin or to their complex. Reaching the quintet product needs a change of spin, and a saddle in that spin may lie lower. ωB97M-V's reaction energy is 78 kJ/mol below CCSD(T)'s 156 (both electronic), so the main value is unsure. In ωB97M-V, the saddle is a mixture of spins (⟨S²⟩ is 0.74, against 0.00 for a pure singlet), and its energy isn't corrected for that. The DFT code warned of the saddle in r²SCAN-D4 (changed spin), so that method's value is less sure. CCSD(T) is unsure for FeCp2, whose T1 diagnostic is 0.045. CCSD(T) is unsure for the saddle, whose T1 diagnostic is 0.055. Its own record has more doubts.", "ωB97M-V": 162.9, "PBE0-D3(BJ)": 155.6, "r²SCAN-D4": 152.9, "ωB97M(2)": 297.2, "CCSD(T)": 232.0}, {"member": "NH3, which leaves NH2 on the centre and gives H–Cp", "note": "The saddle is a singlet, and leads to products of that spin or to their complex. Reaching the quintet product needs a change of spin, and a saddle in that spin may lie lower. ωB97M-V's reaction energy is 72 kJ/mol below CCSD(T)'s 242 (both electronic), so the main value is unsure. In ωB97M-V, the saddle is a mixture of spins (⟨S²⟩ is 0.76, against 0.00 for a pure singlet), and its energy isn't corrected for that. CCSD(T) is unsure for FeCp2, whose T1 diagnostic is 0.045. CCSD(T) is unsure for the saddle, whose T1 diagnostic is 0.062. Its own record has more doubts.", "ωB97M-V": 235.2, "PBE0-D3(BJ)": 213.5, "r²SCAN-D4": 213.5, "ωB97M(2)": 344.6, "CCSD(T)": 282.2}, {"member": "H2O, which leaves OH on the centre and gives H–Cp", "note": "The saddle is a singlet, and leads to products of that spin or to their complex. Reaching the quintet product needs a change of spin, and a saddle in that spin may lie lower. ωB97M-V's reaction energy is 73 kJ/mol below CCSD(T)'s 203 (both electronic), so the main value is unsure. In ωB97M-V, the saddle is a mixture of spins (⟨S²⟩ is 0.78, against 0.00 for a pure singlet), and its energy isn't corrected for that. CCSD(T) is unsure for FeCp2, whose T1 diagnostic is 0.045. CCSD(T) is unsure for the saddle, whose T1 diagnostic is 0.061. Its own record has more doubts.", "ωB97M-V": 197.1, "PBE0-D3(BJ)": 182.4, "r²SCAN-D4": 181.7, "ωB97M(2)": 322.3, "CCSD(T)": 258.0}], "agreement": {"margin": 4.0, "all methods": {"on_each_member's_sign": {"agree": 3, "disagree": 0}, "on_each_pair's_order": {"agree": 3, "disagree": 0}}, "PBE0-D3(BJ) against ωB97M-V": {"on_each_member's_sign": {"agree": 3, "disagree": 0}, "on_each_pair's_order": {"agree": 3, "disagree": 0}, "mean_difference": -14.6, "mean_absolute_difference_as_percent_of_the_mean_size": 7.3, "mean_absolute_difference_in_changes_between_members_as_percent_of_their_mean_size": 19.9}, "r²SCAN-D4 against ωB97M-V": {"on_each_member's_sign": {"agree": 3, "disagree": 0}, "on_each_pair's_order": {"agree": 3, "disagree": 0}, "mean_difference": -15.7, "mean_absolute_difference_as_percent_of_the_mean_size": 7.9, "mean_absolute_difference_in_changes_between_members_as_percent_of_their_mean_size": 16.2}, "ωB97M(2) against ωB97M-V": {"on_each_member's_sign": {"agree": 3, "disagree": 0}, "on_each_pair's_order": {"agree": 3, "disagree": 0}, "mean_difference": 123.0, "mean_absolute_difference_as_percent_of_the_mean_size": 62.0, "mean_absolute_difference_in_changes_between_members_as_percent_of_their_mean_size": 34.4}, "CCSD(T) against ωB97M-V": {"on_each_member's_sign": {"agree": 3, "disagree": 0}, "on_each_pair's_order": {"agree": 3, "disagree": 0}, "mean_difference": 59.0, "mean_absolute_difference_as_percent_of_the_mean_size": 29.7, "mean_absolute_difference_in_changes_between_members_as_percent_of_their_mean_size": 30.6}}}]}